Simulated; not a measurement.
{"formula": "LiY3Si2O8F2", "space_group": "C2/c", "property": "Seebeck coefficient against doping and temperature", "of": {"carriers": "holes"}, "method": {"name": "Boltzmann equation at a constant relaxation time, on HSE06's bands with spin–orbit coupling, as our own script fitted them to its levels and r²SCAN's", "program": "The DFT code and BoltzTraP2 26.3.1", "known_error": "In our only tests with gaps over 1 eV in r²SCAN, on three oxides and TiCoSb, whose gaps reach 2.2 eV, it fell short of all 14 measured coefficients, typically by a third. Our checks add no k-points between the lines that a note describes, so a value can occasionally be off by several times what they show, above all where many bands cross near an edge, as in a supercell."}, "notes": ["Each mass is that of one parabolic band with as many holes and the same conductivity or Seebeck coefficient.", "The values without an axis are for grains of all orientations side by side. In so low a symmetry the axes are the conductivity's principal ones, which are found anew at each doping and temperature.", "While one sign of carrier conducts, the coefficient depends on how the relaxation time changes with energy, and not on its length. The second set of values has scattering in proportion to the density of states, which in doped crystals missed measurements by more, nearly always falling short, and sometimes had the wrong sign.", "Doping only moves the Fermi level in the static crystal's bands, which is crude at 10²¹ per cm³. Phonon drag and polarons are left out, and whether the crystal can be so doped or so heated isn't calculated.", "The remaining notes are on the crystal's structure and ground state.", "The gap in r²SCAN is typically 20 to 30% too narrow, by our tests."], "caution": "Some of these results are doubtful; see the notes after them.", "structure": {"cell": {"a": 17.666, "b": 4.882, "c": 11.624, "beta": 131.18}, "sites": [["Li", "4c", 0.25, 0.25, 0], ["Y", "4e", 0, 0.7147, 0.25], ["Y", "8f", 0.1237, 0.2978, 0.5917], ["Si", "8f", 0.1405, 0.2736, 0.2948], ["O", "8f", 0.036, 0.4142, 0.1401], ["O", "8f", 0.1324, 0.0579, 0.7876], ["O", "8f", 0.1495, 0.4219, 0.4298], ["O", "8f", 0.2243, 0.3954, 0.2908], ["F", "8f", 0.0748, 0.1086, 0.9792]], "relaxed_in": "r²SCAN", "starting_structure": "a measured one from the Crystallography Open Database"}, "values": {"net_doping_per_cm3": [1e+18, 1e+19, 1e+20, 1e+21], "seebeck_coefficient_microvolt_per_K": {"300 K": [726, 528, 332, 145], "600 K": [787, 588, 390, 192], "900 K": [823, 624, 426, 228]}, "seebeck_coefficient_with_scattering_by_density_of_states_microvolt_per_K": {"300 K": [652, 455, 261, 105], "600 K": [755, 556, 359, 171], "900 K": [801, 603, 405, 210]}, "seebeck_coefficient_by_axis_microvolt_per_K": {"best conducting": {"300 K": [742, 544, 347, 156], "600 K": [789, 590, 392, 191], "900 K": [812, 613, 415, 214]}, "second": {"300 K": [699, 501, 304, 119], "600 K": [774, 576, 378, 184], "900 K": [830, 631, 433, 240]}, "third": {"300 K": [700, 502, 307, 132], "600 K": [814, 616, 418, 233], "900 K": [886, 687, 490, 298]}}, "conductivity_over_relaxation_time_1e18_per_ohm_m_s": {"300 K": [0.005, 0.05, 0.49, 4.2], "600 K": [0.0034, 0.034, 0.34, 3.1], "900 K": [0.0026, 0.026, 0.26, 2.4]}, "conductivity_over_relaxation_time_by_axis_1e18_per_ohm_m_s": {"best conducting": {"300 K": [0.0094, 0.094, 0.93, 8.7], "600 K": [0.0069, 0.069, 0.69, 6.4], "900 K": [0.0053, 0.052, 0.52, 4.9]}, "second": {"300 K": [0.0045, 0.045, 0.43, 3.3], "600 K": [0.0026, 0.026, 0.25, 2.2], "900 K": [0.0019, 0.019, 0.19, 1.8]}, "third": {"300 K": [0.0011, 0.011, 0.1, 0.78], "600 K": [0.00072, 0.0072, 0.072, 0.66], "900 K": [0.00069, 0.0069, 0.069, 0.68]}}, "fermi_level_below_the_valence_band_top_eV": {"300 K": [-0.15, -0.09, -0.03, 0.04], "600 K": [-0.37, -0.25, -0.13, 0.0], "900 K": [-0.6, -0.42, -0.25, -0.06]}, "conductivity_mass_in_electron_masses": {"300 K": [5.6, 5.6, 5.7, 6.6], "600 K": [8.3, 8.3, 8.4, 9.2], "900 K": [11, 11, 11, 12]}, "seebeck_mass_in_electron_masses": {"300 K": [6.1, 6.1, 6.1, 5.8], "600 K": [4.8, 4.8, 4.8, 4.5], "900 K": [4.3, 4.3, 4.2, 4.1]}, "highest_power_factor_over_relaxation_time_1e10_W_per_m_K2_s": {"300 K": 9.3, "600 K": 11, "900 K": 13}, "doping_at_that_power_factor_per_cm3": {"300 K": 7e+20, "600 K": 1e+21, "900 K": 1e+21}, "seebeck_coefficient_at_that_power_factor_microvolt_per_K": {"300 K": 178, "600 K": 192, "900 K": 228}, "gap_of_these_bands_eV": 7.16}, "ground_state": {"method": "r²SCAN", "program": "dft", "energy_above_hull_meV_per_atom": 0, "magnetic_order": "none"}, "notes_on_the_results": {"notes": ["The holes are so heavy that they may hop rather than move in bands, which the calculation assumes.", "The bands are r²SCAN's, corrected by a fit to HSE06's own levels at 37 k-points. Near the edges the fit misses a point that is left out of it by about 1 meV, on average.", "The bands have a gap of 7.16 eV, against a gap of 6.02 eV in r²SCAN with spin–orbit coupling.", "Within 0.3 eV of their top, the valence bands have maxima at the zone-boundary point k = (1, 0, 0) (one valley), at the zone-boundary point k = (0.5, 0.5, −0.5) (2 valleys, 0.12 eV lower), at a point near k = (0.99, 0.39, −0.49) (2 valleys, 0.28 eV lower) and at Γ (one valley, 0.28 eV lower). Here k is in the reciprocal axes of the conventional cell. Valleys with a barrier of under 15 meV between them count as one. Where two bands cross, the interpolation can make the crossing look like a valley.", "The sums count the calculated bands' states within 1.2 eV of the band edges, with BoltzTraP2's limit on the Fermi function's argument (fd._FD_XMAX) set to 60. For the second set, our script finds the mean squared velocity at each energy in bins of 0.005 meV, on up to eight randomly shifted k-meshes.", "BoltzTraP2 interpolated the bands from 272 k-points that symmetry leaves distinct, and misses further points near the edges by about 1 meV. The crystal's lattice planes lie up to 8.8 Å apart, so each k-point near a band edge was put on a line of 12 across the zone, at right angles to those planes. As a check, the sums were repeated with lines of half as many, and with a Fourier series that is smoother from one line to the next, each time with other random shifts. That changes the given tables of Seebeck coefficients and conductivities by 3% or less, with a coefficient's size taken as at least 86 μV/K and at most 500.", "The highest power factor is sought among the dopings of 10¹⁷ to 10²¹ per cm³ that give the coefficient the carriers' own sign, and leave the Fermi level within 0.5 eV of the gap. At 600 and 900 K it is still rising at one of those limits."]}, "run_times": {"this_property": ["r²SCAN+SOC single point with band energies, 4 runs (32 atoms, 24 k-points): from 13 s (bands at 7 k-points) to 51 s (bands at 36 k-points) on 16 vCPUs, summing to 2.4 min.", "Gaussian-process model of a hybrid's correction to the bands, 3 runs: 2 s each on 4 vCPUs (AMD EPYC), summing to 6 s.", "HSE06+SOC single point with band energies, 5 runs (32 atoms, 16 k-points, bands at 6 k-points, light settings): 2.2 to 3.2 min each on 32 vCPUs (Intel Xeon), summing to 14 min.", "r²SCAN+SOC single point with band energies, 3 runs (32 atoms, 24 k-points): from 1.9 min (bands at 71 k-points) to 2.9 min (bands at 70 k-points) on 16 vCPUs (Intel Xeon), summing to 7.6 min.", "BoltzTraP2, band interpolation and Boltzmann transport, 3 runs (32 atoms, 22 bands): from 28 s (140 irreducible k-points) to 39 s (272 irreducible k-points) on 4 vCPUs (AMD EPYC), summing to 97 s.", "BoltzTraP2, band interpolation and search for valleys (32 atoms, 22 bands, 66 irreducible k-points): 4 s on 4 vCPUs (AMD EPYC).", "Together these used 10 vCPU-hours."]}}